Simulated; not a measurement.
{"formula": "Na3AmI6", "space_group": "C2", "property": "magnetic ordering temperature, exchange couplings and magnons", "method": {"name": "r²SCAN+rVV10 fit to collinear orders' energies, with a classical Monte Carlo", "program": "The DFT code and UppASD 6.0.2", "known_error": "Our tests had too few crystals with such spins to give its error."}, "notes": ["These values belong to the calculated collinear order, which may well not be the real one, and another order would have others.", "The couplings are from the energies of collinear orders, with the relaxed crystal held. 14 runs were made, in cells of up to 40 atoms. The k-meshes have 16 to 32 points.", "The Curie–Weiss temperature is much rougher than an ordering temperature, and can have the wrong sign where couplings compete.", "With the same couplings, quantum spins S would have mean-field and Curie–Weiss temperatures (S + 1)/S times as large as these classical ones.", "The remaining notes are on the crystal's structure and ground state.", "Nearly all the compounds of Am from which the hull is built are copies of like elements' compounds, so a missing competing phase is likelier than usual.", "A partly filled 5f shell has several states in r²SCAN, and a calculation can end in one that is up to 0.1 eV per atom above the lowest, with another gap and another ranking of the magnetic orders. In our tests against measurement, r²SCAN bound trivalent americium too weakly, by about 0.8 eV for each Am atom, and tetravalent by 0.4. So it can make americium divalent where it really isn't.", "The ground state's moments on americium are the spins alone, without the orbital moments that spin–orbit coupling brings. In trivalent americium, the usual kind, the orbital moment cancels the spin, so americium may really have no moment.", "r²SCAN puts the filled 5f levels of americium too high and the empty ones too low, so the real gap may be much wider than r²SCAN's, as it was by 1.5 to 2 eV in our tests of three dioxides.", "r²SCAN+rVV10 can choose the wrong magnetic order, or give one to a crystal that really has none."], "caution": "Some of these results are doubtful; see the notes after them.", "structure": {"cell": {"a": 7.866, "b": 13.573, "c": 7.602, "beta": 110.25}, "sites": [["Na", "2a", 0, 0, 0], ["Na", "2a", 0, 0.3361, 0], ["Na", "2b", 0, 0.8365, 0.5], ["Am", "2a", 0, 0.6668, 0], ["I", "4c", 0.2463, 0.8302, 0.2487], ["I", "4c", 0.2444, 0.6683, 0.7561], ["I", "4c", 0.2476, 0.5047, 0.249]], "relaxed_in": "r²SCAN+rVV10", "starting_structure": "a guess, made by putting other elements into another crystal's structure, with its cell estimated from like compounds, by learned potentials and a fit to DFT's volumes"}, "values": {"neel_temperature_K": null}, "ground_state": {"method": "r²SCAN+rVV10", "program": "dft", "energy_above_hull_meV_per_atom": 19, "magnetic_order": "antiferromagnetic", "kind_of_order_is_decided_in_this_method": false}, "notes_on_the_results": {"notes": ["The fit is too poor for any of the figures below to be given as a value. Such a misfit comes from couplings of more than two spins, from orbitals that are filled differently in different orders, or from longer couplings than could be fitted.", "They are fitted to E = −Σ J e·e over pairs of unit vectors, so a positive J favours parallel spins. There are 4 couplings, out to 8.8 Å, which take in those of longer bonds. Of the couplings, 1 is too small to tell from none, and taken as none. The fit misses the energies by 0.13 meV per spin, where those energies span 1.6 meV per spin. The spins are Am 6.0 μB, by the orders' net moments. Spin–orbit coupling is left out, and the functional describes the f moments of Am badly, so what follows may be far from the truth.", "The chief couplings in meV, each with the first atom's number of such neighbours and how their spins lie: Am–Am −0.38 (2 at 7.60 Å, opposed), +0.12 (2 at 7.87 Å, opposed), +0.40 (2 at 8.85 Å, parallel).", "All of one atom's couplings add up to: Am +1.32 meV. In such a sum each counts as positive where it favours this order. In the model, parallel spins lie 0.53 meV per spin above this order, with the structure held.", "In the model this order is stable against every small turn, so no spiral, canting or other order lies lower.", "In a classical Monte Carlo (UppASD) it orders at 1.8 K, against 5.1 K in mean field. In one direction its order has next to no stiffness, since its layers or chains are hardly coupled or since couplings cancel, and a lone layer or chain of such spins never quite orders. So the Monte Carlo's figure is only an estimate: the temperature at which the order spreads across the finite sample that was simulated, or across one of its layers. Whether and where the real crystal orders would depend on its anisotropy and on quantum fluctuations, which are left out. The Curie–Weiss temperature is +1.0 K for these classical spins.", "Magnons, by UppASD's linear spin-wave theory without anisotropy: their band is 0.71 meV wide, and long waves travel at 0.34 km/s in the fastest direction. The long waves' speed in the slowest direction couldn't be settled. But the long waves depend too much on distant couplings for that to be given as a value.", "The remaining notes are on the crystal's structure and ground state.", "The magnetic order is undecided, since the lowest states are too close to rank with confidence. The spins lie 7.6 Å or more apart and hardly couple, so they would be paramagnetic at all but the lowest temperatures.", "The gap depends on the order: in r²SCAN+rVV10 and on the same k-points, another state, with a net moment of 6.0 μB per formula unit, has a gap that is 0.14 eV narrower.", "The ground state's band edges weren't searched for again with spin–orbit coupling, so its gap with that may be too wide."]}, "run_times": {"this_property": ["r²SCAN+rVV10 single point, 14 runs (spin-polarised): from 1.7 min (20 atoms, 30 k-points) to 12 min (40 atoms, 16 k-points) on 16 vCPUs, summing to 67 min.", "UppASD, classical Heisenberg Monte Carlo temperature scan with the model's ground state and spin waves (2 spins and 6 couplings per cell, supercells of some thousands of spins): 42 s on 16 vCPUs (AMD EPYC).", "Together these used 18 vCPU-hours."]}}